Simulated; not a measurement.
{"material": "amorphous Si₅₅Sr₂₄Na₂₁ oxide", "family": "silicate glasses and oxynitrides", "design": {"base": "Si", "second": "Na", "second_percent": 21, "third": "Sr", "third_percent": 24, "fourth": null, "fourth_percent": 0, "nitrogen": 0}, "nominal_atomic_percent": {"Na": 8.59, "O": 59.1, "Si": 22.49, "Sr": 9.82}, "method": "One cell of this glass, which learned potentials quenched from the melt and DFT then relaxed. One cell's values scatter about the glass's. Springs kept the hot anions from pairing. So fast a quench leaves more disorder than a real glass has, and the composition may really crystallise or unmix. VASP then calculated the cells in r²SCAN+rVV10 at one k-point, without spin. A cell counts as relaxed if no force is over 0.15 eV/Å. A learned potential proposes how the ions follow a strain or a field, and directions in which it slides are pinned. That can leave one cell's modulus a fifth too high. The moduli are Voigt's averages, an upper bound. Neighbours are counted within 1.32 times the cation's usual distance to its three nearest anions, and their means are over the cations. The mean bond length averages each kind of bond's median. The formation energy is from the elements' crystals and molecules, whose runs had their own cutoff and k-meshes, with no correction. The electrons' responses are plain r²SCAN's. The spectrum is of independent electrons on a finer mesh, with the empty bands raised by HSE06's shift. Tauc's line is fitted where α is 30,000 to 200,000 per cm, and no gap is given where it ends well below the cells' lowest transitions. The index is at 633 nm, from ε∞ in a finite field, with that spectrum's dispersion.", "check_against_measurements": {"summary": "Against measurements on dense films and bulk glasses of oxides and oxynitrides, this method's mean error, and its root-mean-square error in a change, were: density 1% low and 5% (45 cases); Young's modulus 18% low and 21% (29 cases); index 1% high and 3% (34 cases); dielectric constant κ 3% low and 37% (76 cases); Tauc gap 13% low and 23% (31 cases, and 1 with no value). Over amorphous materials of all sorts, they were 1% high and 2% for 50 bond lengths, and 1% high and 13% for 53 coordination numbers. No formation energy or thermal conductivity was compared.", "properties": {"density": {"bar": "met", "least_change_taken_as_resolved": "12%"}, "Young's modulus": {"bar": "missed, with an error in a change of 21% (23% among films), against a bar of 11% and 64% for predicting no change", "least_change_taken_as_resolved": "26%"}, "refractive index": {"bar": "missed, with an error in a change of 4.1% among films, against a bar of 3.5% and 19% for predicting no change", "least_change_taken_as_resolved": "7%"}, "dielectric constant κ": {"bar": "missed, with an error in a change of 37% (45% among films), against a bar of 15% and 90% for predicting no change", "least_change_taken_as_resolved": "57%"}, "Tauc gap": {"bar": "missed, with an error in a change of 23%, against a bar of 9% and 39% for predicting no change", "least_change_taken_as_resolved": "26%"}, "mean bond length": {"bar": "missed, with an error in a change of 2.7% among films, against a bar of 2% and 22% for predicting no change", "least_change_taken_as_resolved": "4%"}, "mean coordination number": {"bar": "missed, with an error in a change of 13% (15% among films), against a bar of 10% and 69% for predicting no change", "least_change_taken_as_resolved": "17%"}}}, "atoms_in_the_cell": {"Na": 8, "O": 57, "Si": 22, "Sr": 9}, "density_g_per_cm3": 3.031, "youngs_modulus_gpa": 60.915, "mean_coordination": 5.077, "mean_bond_length_angstrom": 2.15, "formation_energy_ev_per_atom": -2.989, "static_dielectric_constant": 6.933, "refractive_index": 1.57, "tauc_gap_ev": 5.973, "bulk_modulus_gpa": 43.681, "shear_modulus_gpa": 24.028, "electronic_dielectric_constant": 2.43, "hse06_gap_between_levels_at_gamma_ev": 5.19, "failures": [], "structure_from_the_learned_potential": {"cubic_cell_side_angstrom": 11.192, "positions_angstrom": {"Na": [[4.697, 7.122, 10.56], [8.071, 8.851, 7.087], [4.685, 9.689, 7.5], [1.225, 10.173, 4.294], [7.529, 9.255, 0.322], [1.712, 1.479, 1.93], [6.663, 10.416, 3.807], [7.526, 4.118, 3.466]], "O": [[0.415, 6.431, 9.388], [5.405, 8.419, 4.254], [0.005, 1.759, 10.251], [4.069, 3.535, 6.06], [10.622, 2.585, 4.871], [4.005, 10.242, 5.243], [9.326, 6.049, 8.275], [4.236, 9.276, 10.345], [4.497, 3.533, 3.502], [10.736, 0.366, 3.471], [6.717, 1.924, 8.3], [7.272, 0.077, 10.191], [5.077, 1.335, 4.884], [10.644, 3.764, 8.59], [8.458, 1.811, 3.51], [6.824, 10.636, 7.552], [7.986, 8.09, 3.805], [11.056, 4.811, 3.492], [4.826, 0.301, 9.017], [5.584, 4.674, 1.418], [6.652, 4.452, 9.362], [8.302, 3.783, 7.485], [6.309, 6.154, 3.38], [2.135, 3.132, 7.834], [2.332, 1.056, 4.957], [8.907, 4.433, 1.806], [9.964, 8.121, 5.615], [6.52, 3.465, 5.331], [2.679, 5.954, 10.636], [5.366, 2.114, 1.482], [10.716, 2.571, 2.22], [10.339, 9.097, 3.225], [0.92, 10.411, 1.646], [6.604, 7.02, 0.792], [1.415, 8.276, 11.004], [9.319, 7.69, 10.331], [2.598, 7.661, 8.609], [3.802, 0.313, 2.85], [3.773, 0.337, 0.342], [0.211, 4.77, 0.865], [6.831, 6.966, 5.947], [3.053, 5.549, 7.112], [3.692, 7.898, 6.241], [10.302, 4.841, 6.106], [0.717, 9.876, 6.397], [1.065, 7.23, 6.489], [2.287, 10.98, 9.377], [9.509, 10.657, 1.156], [10.492, 8.467, 8.118], [4.184, 6.914, 1.823], [3.055, 3.552, 1.303], [8.686, 2.746, 9.904], [6.124, 10.836, 1.696], [9.96, 1.269, 7.918], [2.697, 8.439, 3.764], [1.564, 4.179, 5.392], [8.566, 10.279, 5.047]], "Si": [[5.649, 6.293, 1.85], [6.663, 7.363, 4.423], [10.629, 10.411, 2.263], [6.476, 0.327, 8.848], [10.15, 2.245, 9.167], [4.544, 3.494, 1.858], [5.08, 2.973, 4.908], [3.871, 8.661, 4.78], [10.042, 1.814, 3.521], [2.548, 7.096, 7.102], [4.849, 0.555, 1.558], [1.804, 7.12, 9.987], [3.743, 10.758, 10.018], [3.72, 0.488, 4.506], [0.012, 8.495, 6.615], [7.499, 3.216, 8.858], [10.461, 4.202, 2.002], [9.226, 8.975, 4.421], [2.62, 4.02, 6.636], [9.707, 4.632, 7.585], [10.19, 7.196, 9.118], [0.009, 4.115, 4.963]], "Sr": [[1.32, 0.836, 7.284], [3.048, 9.14, 1.407], [0.097, 10.307, 10.418], [7.981, 1.336, 0.923], [5.92, 5.114, 7.022], [2.07, 5.83, 1.988], [8.219, 5.595, 11.04], [8.113, 1.233, 6.149], [1.606, 3.789, 10.229]]}}, "structure_relaxed_by_dft": {"cubic_cell_side_angstrom": 11.109, "positions_angstrom": {"Na": [[4.709, 7.029, 10.424], [8.026, 8.801, 7.047], [4.644, 9.574, 7.444], [1.266, 10.052, 4.188], [7.448, 9.222, 0.333], [1.703, 1.494, 2.153], [6.666, 10.405, 3.769], [7.426, 4.069, 3.44]], "O": [[0.429, 6.387, 9.289], [5.363, 8.417, 4.192], [11.065, 1.727, 10.235], [4.053, 3.45, 6.045], [10.514, 2.592, 4.87], [3.838, 10.14, 5.204], [9.231, 6.055, 8.255], [4.241, 9.203, 10.187], [4.537, 3.481, 3.501], [10.682, 0.364, 3.481], [6.625, 1.958, 8.229], [7.162, 0.128, 10.126], [5.073, 1.264, 4.864], [10.558, 3.757, 8.568], [8.37, 1.771, 3.493], [6.754, 10.57, 7.488], [7.925, 8.042, 3.728], [10.942, 4.804, 3.462], [4.732, 0.349, 8.891], [5.552, 4.636, 1.395], [6.562, 4.485, 9.313], [8.228, 3.798, 7.447], [6.232, 6.112, 3.372], [2.075, 3.053, 7.775], [2.302, 1.127, 4.847], [8.793, 4.344, 1.781], [9.888, 7.991, 5.556], [6.517, 3.415, 5.349], [2.705, 5.83, 10.516], [5.33, 2.095, 1.437], [10.648, 2.552, 2.225], [10.281, 9.02, 3.195], [0.941, 10.337, 1.649], [6.597, 6.984, 0.781], [1.453, 8.147, 10.973], [9.322, 7.732, 10.292], [2.622, 7.597, 8.545], [3.783, 0.289, 2.812], [3.739, 0.324, 0.303], [0.167, 4.759, 0.824], [6.781, 6.979, 5.918], [3.057, 5.458, 7.088], [3.705, 7.773, 6.171], [10.246, 4.863, 6.092], [0.734, 9.774, 6.256], [1.076, 7.13, 6.427], [2.217, 10.866, 9.28], [9.431, 10.606, 1.161], [10.451, 8.441, 8.038], [4.158, 6.872, 1.762], [3.001, 3.523, 1.369], [8.586, 2.758, 9.852], [6.085, 10.721, 1.665], [9.865, 1.267, 7.873], [2.654, 8.268, 3.701], [1.571, 4.157, 5.329], [8.531, 10.19, 5.043]], "Si": [[5.623, 6.252, 1.82], [6.608, 7.343, 4.382], [10.561, 10.344, 2.254], [6.385, 0.364, 8.766], [10.051, 2.239, 9.13], [4.515, 3.467, 1.86], [5.086, 2.907, 4.911], [3.819, 8.561, 4.719], [9.957, 1.798, 3.521], [2.555, 7.003, 7.05], [4.821, 0.538, 1.51], [1.831, 7.02, 9.911], [3.691, 10.679, 9.895], [3.681, 0.484, 4.461], [0.03, 8.4, 6.525], [7.404, 3.24, 8.806], [10.36, 4.171, 1.978], [9.168, 8.888, 4.385], [2.598, 3.944, 6.592], [9.633, 4.638, 7.561], [10.142, 7.193, 9.059], [0.002, 4.12, 4.937]], "Sr": [[1.249, 0.801, 7.184], [3.089, 9.08, 1.371], [0.072, 10.205, 10.358], [7.935, 1.382, 0.914], [5.841, 5.124, 6.977], [2.014, 5.857, 1.953], [8.232, 5.593, 10.957], [8.038, 1.242, 6.12], [1.638, 3.652, 10.204]]}}, "run_times": ["melt and quench on the learned potential PET-MAD-S 1.6 (with VASP's single points, to correct its pressure), 6 runs (96 to 104 atoms): 6,501 to 10,949 s each on 4 vCPUs (AMD EPYC).", "r²SCAN+rVV10 relaxation in VASP, 6 runs (96 to 104 atoms): 734 to 2,875 s each on 16 vCPUs (AMD EPYC, Intel Xeon).", "r²SCAN response to a field in VASP, 4 runs (96 to 104 atoms): 829 to 2,419 s each on 16 vCPUs (AMD EPYC, Intel Xeon).", "r²SCAN+rVV10 force constants in VASP, 4 runs (96 to 104 atoms): 996 to 1,432 s each on 16 vCPUs (AMD EPYC, Intel Xeon).", "r²SCAN+rVV10 elastic constants in VASP, with no result: 1,928 s on 16 vCPUs (AMD EPYC).", "HSE06 levels in VASP, 4 runs (96 to 104 atoms): 156 to 210 s each on 16 vCPUs (AMD EPYC, Intel Xeon).", "r²SCAN optical spectrum in VASP, 4 runs (96 to 104 atoms): 607 to 1,099 s each on 16 vCPUs (AMD EPYC, Intel Xeon).", "r²SCAN+rVV10 elastic constants in VASP, 5 runs (96 to 104 atoms): 1,445 to 2,064 s each on 16 vCPUs (AMD EPYC, Intel Xeon).", "r²SCAN response to a field in VASP (again, by damped steps, as the Born charges had missed their sum rule) (98 atoms): 1,410 s on 16 vCPUs (Intel Xeon)."]}